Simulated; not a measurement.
{"step": "MoBr4* → MoBr3* + Br*", "covered_by": "C2H5*, 4 in the cell, or 3.6 a nm²", "face": "Mo(110)", "about": "Part of a network of reactions for the thermal atomic layer deposition of Mo on itself. The slab was cut from the crystal at rev-vdW-DF2's lattice (a = 3.149 Å), and is 6.7 Å thick, with its lowest 50% of atoms held. In rev-vdW-DF2's tests of this slab with Cl, CO and an adatom, a finer k-mesh than the energies' moved an energy of adsorption by up to 0.03 eV (1.5%), a wider cell (where the site was the same) by 0.02 eV (0.8%), and more held layers by 0.02 eV (0.9%), where the percentages are of those energies' mean size. ", "method": "Plane-wave PAW DFT in our DFT code. rev-vdW-DF2 made the structures and vibrations, from starts that learned potentials proposed, and r²SCAN+rVV10, optB88-vdW and RPBE are single points on those structures. optB88-vdW is close kin to rev-vdW-DF2, so their agreement shows little. RPBE has no dispersion, so it binds large fragments too weakly, to the slab and to each other. A star marks what is adsorbed. Energies are electronic, with no zero-point energy unless they say so. PET-MAD ran with D3 dispersion. The slab is Mo64, with its lowest 32 atoms held, in a cell of 1.12 nm² by 25 Å, with a dipole correction. Its k-mesh is 2×2 shifted for structures and 3×3 for energies, which are extrapolated from a Gaussian smearing of 0.2 eV. Each energy had a search for lower electronic states. rev-vdW-DF2's also tested for a magnet, and the other methods have spin only where it found one. In a bond or a structure the slab's atoms are marked (s) and the layer's (l), and z is from the slab's highest atom under the layer alone. Atoms count as bonded within 1.22 times the sum of their covalent radii plus 0.1 Å, and hollows of different stacking aren't told apart. Wavenumbers are with the slab held still, so by the reduced mass the stretch of a bond to one of its atoms is too low, by up to about half where that atom is much the lighter. The layer is held still too, so the stretch of a heavy atom's bond to one of its light atoms can be several times too low. The layer's copies are spectators, and whatever the equation names is added to them. Every structure has that same count, which stay whole on the slab but are arranged anew, and its energy is taken against the layer alone, as its own search arranged it, which needn't be the lowest way. What is added can squeeze the spectators into the rest of a small cell, which can cost more than on a wide face at this coverage. Only a metal atom that is added, bare or in a complex, may bond to spectators, and not if one of its ligands is their like. Any other bond to one counts as another species, and so as another step. Whether such a layer would form, or last at a process's temperature, isn't tested here. Each reactant and product is at its lowest found, in a cell of its own with the whole layer. But MoBr4* was sought by landing the free molecule, so a lower form may lie behind a barrier. A path may pass through such a form, and the values still count from the given one.", "the_layer_alone_in_rev-vdW-DF2": {"copies_by_their_bonds": {"C to 1 Mo; C to 3 Mo; H to 1 Mo (×3)": 4}}, "search": "The learned potential PET-MAD began 18 scans and 40 guesses with the bonds half made, tried tops in 80 further arrangements of the spectators, and refined the lowest. DFT tried 4 of its lowest paths, and a lower one may exist. Moves between sites, of the spectators too, are taken to be faster than the step.", "known_errors": ["Against 15 barriers of small molecules on Ru, Rh, Ir and NiAl, derived from measurements (three are those of functionals that match molecular beams, one of them RPBE), the mean absolute error was 0.41 eV (46% of the mean size) in rev-vdW-DF2, 0.50 (55%) in r²SCAN+rVV10, 0.35 (39%) in optB88-vdW and 0.16 (18%) in RPBE. On average rev-vdW-DF2 put the 7 from the gas 0.56 eV (77%) too low, the 5 splittings on the surface 0.29 eV (31%) too low and the 3 recombinations 0.28 eV (22%) too high. In rev-vdW-DF2, 29 differences between them of over 0.2 eV (0.87 on average) were 58% off, and 86% had the right sign. So rev-vdW-DF2 missed our pass mark (0.2 eV and 25%, with differences under 50% off and 85% right in sign). RPBE met it. Trends between faces are barely tested. No measured case had a halogen, a precursor or a large ligand, or was on Mo or a silicide.", "In all 26 whole reactions that were checked against tabulated enthalpies (of metal halides, carbonyls and RuO₄), all four methods put the way from the gaseous precursor to the film too far uphill, by a mean 1.6 to 1.9 eV a molecule (47% to 57% of the mean size). Their spread doesn't show this error, and how it's shared among the steps is unknown.", "That check is of clean faces. Among spectators only two values were checked, water's binding among O on Ru and CO's barrier to burning among O on Rh (with 0.44 of a layer, against the measured 0.5), and the mean absolute error was 0.18 eV (20% of the mean size) in rev-vdW-DF2, 0.33 (37%) in r²SCAN+rVV10, 0.18 (21%) in optB88-vdW and 0.27 (30%) in RPBE. These are too few for a pass.", "A lower arrangement may exist. A fragment that is no step's reactant has seldom had such a start.", "Of 161 random states and tops on covered faces, a search twice as long from another seed found one lower by over 0.1 eV for 29 (18%), by 1.12 eV at most, and only a higher one for 25. It found one for 1 of the 2 that had none.", "In 14 random cases with no spin in the narrower cells, VASP's r²SCAN+rVV10 gave the saddles' heights over their two ends within 0.008 eV of this program's on average (1.0% of their mean size), and 0.04 eV at worst."], "top_above_the_reactants_eV": {"covered": {"rev-vdW-DF2": 0.28, "r²SCAN+rVV10": 0.35, "optB88-vdW": 0.18, "RPBE": 0.15, "range": "0.20 eV, 83% of their mean size (0.17 eV without RPBE)"}}, "top_above_the_free_molecule_eV": {"covered": {"rev-vdW-DF2": -4.64, "r²SCAN+rVV10": -4.77, "optB88-vdW": -4.68, "RPBE": -1.92, "range": "2.85 eV, 71% of their mean size (0.13 eV without RPBE)", "signs": "agree"}}, "entrance": "PET-MAD pressed the molecule through the layer onto the slab and lifted it off in several ways, and DFT relaxed only the highest point of the lowest one or two, with the height of its centre held and springs that keep its bonds from stretching far, which can raise it. A point whose layer then moved by over 0.8 Å is passed over, so the easiest way in may be lower. It lay 4.8 Å from the slab, and at -0.35 eV against the free molecule in rev-vdW-DF2. So no clear barrier over the gas was seen, but the potential may hide one further in.", "rates": {"about": "By transition-state theory, at kT/h over the highest in free energy of the top and the two sides, with no tunnelling, diffusion or count of equivalent paths. Where two fragments meet, a constant is per site, and is to be multiplied by both coverages. The adsorbate's atoms vibrate harmonically on a rigid slab, with imaginary modes and those under 50 cm⁻¹ raised to that, which understates the entropy of what is loosely bound. They leave out the layer's own vibrations and the entropy of its arrangements. The products apart have no energy here, so no rise to them is counted.", "°C": [200, 300, 400], "forward": {"rev-vdW-DF2_zero_point_change_to_the_top_eV": -0.01, "rev-vdW-DF2_prefactor_over_the_top_at_300_°C_per_s": "4.9e+12", "log10_rate_constant_per_s": {"rev-vdW-DF2": [9.8, 10.3, 10.7], "r²SCAN+rVV10": [9.0, 9.7, 10.1], "optB88-vdW": [10.9, 11.2, 11.4], "RPBE": [11.1, 11.4, 11.6], "range": [2.1, 1.7, 1.5], "range_without_RPBE": [1.9, 1.5, 1.3]}}, "from_the_gas": {"about": "Of an ideal gas that is trapped at every collision, and then either leaves or takes this step, on 15 sites a nm². It assumes a free way to where the path begins, which may be a ready hole in the layer, so the real chance may be orders of magnitude lower.", "collisions_per_site_and_s_at_10_Pa": [4000.0, 3600.0, 3300.0], "log10_chance_per_collision_if_the_way_in_is_free": {"rev-vdW-DF2": [0.0, 0.0, 0.0], "r²SCAN+rVV10": [0.0, 0.0, 0.0], "optB88-vdW": [0.0, 0.0, 0.0], "RPBE": [0.0, 0.0, 0.0], "range": [0.0, 0.0, 0.0], "range_without_RPBE": [0.0, 0.0, 0.0]}}}, "in_rev-vdW-DF2": {"apart": {"MoBr4*": "Mo to 4 Mo; Br to 2 Mo (×2); Br to 1 Mo"}, "along_the_path": {"before": {"eV_against_the_top_on_the_structures_mesh": -0.05, "parting_Mo1–Br3_Å": 3.35, "bonded": "Mo to 4 Mo; Br to 3 Mo (×2); Br to 1 Mo"}, "top": {"eV_against_the_top_on_the_structures_mesh": 0.0, "parting_Mo1–Br3_Å": 3.42, "bonded": "Mo to 4 Mo; Br to 3 Mo; Br to 2 Mo; Br to 1 Mo"}, "after": {"eV_against_the_top_on_the_structures_mesh": -0.14, "parting_Mo1–Br3_Å": 3.51, "bonded": "Mo to 4 Mo; Br to 3 Mo; Br to 2 Mo (×2)"}}, "at_the_top": {"bonds_to_the_slab_Å": {"Mo1–Mo(s)": [2.42, 2.44, 2.74, 3.05], "Br3–Mo(s)": [2.61, 2.74, 2.85], "Br4–Mo(s)": [2.67, 2.86], "Br5–Mo(s)": [2.66]}, "own_bonds_Å": {"Mo1–Br2": 2.56, "Mo1–Br4": 2.87, "Mo1–Br5": 2.79}, "bader_charge_e": -1.58, "bader_charges_e": {"Mo1": 0.54, "Br2": -0.58, "Br3": -0.51, "Br4": -0.51, "Br5": -0.52}, "work_function_eV": {"the_layer_alone": 3.19, "with_it": 4.43}, "wavenumbers_cm-1": "34 45 50 66 72 80 86 93 112 124 136 145 147 153 244", "to_the_nearest_spectators_Å": ["Br3–H(l) 2.58", "Br4–H(l) 2.75", "Br4–H(l) 2.80"]}}, "notes": ["The clean face's top is no saddle.", "Past the top further bonds part, to give MoBr2* + 2 Br*, so the path doesn't end at the equation's products."], "doubts": ["Some of these results are doubtful; see the notes after them."], "notes_on_the_results": {"doubts": ["In rev-vdW-DF2 1 of 6 starts of MoBr4* didn't stay as they were. The lowest of those became MoBr3* + Br*, 0.04 eV above the given state, which may be short-lived.", "In rev-vdW-DF2 4 of 6 starts of MoBr4* on the clean face didn't stay as they were. The lowest of those became Mo* + 4 Br*, 1.16 eV below the given state, which may be short-lived.", "On PET-MAD 110 of 112 starts of MoBr4* on the clean face broke up, so it may split as it lands. Its state is only the lowest that stayed whole.", "On a rigid slab the saddle has no imaginary mode, so its lowest one is left out of the rates."]}, "run_times": ["a search for a fragment's layers with the learned potential PET-MAD (141 atoms): 2,968 s on 16 vCPUs (AMD EPYC).", "anneals by molecular dynamics, and relaxations with a learned potential, and not DFT (92 atoms): 131 s on one shared H100.", "relaxations with a learned potential, and not DFT (92 atoms): 2 s on one shared H100.", "rev-vdW-DF2 relaxation of a slab in our DFT code, 4 runs (92 atoms): 65 to 97 s each on 16 vCPUs (AMD EPYC).", "rev-vdW-DF2 single point on a slab in our DFT code, with a search for lower electronic states, 3 runs (92 to 97 atoms): 41 to 1,120 s each on 16 vCPUs (AMD EPYC, Intel Xeon).", "a search for a fragment's poses with the learned potential PET-MAD (69 atoms): 486 s on 16 vCPUs (AMD EPYC).", "a search for a step's saddles with the learned potential PET-MAD, 2 runs (69 to 97 atoms): 613 to 1,520 s each on 16 vCPUs (AMD EPYC, Intel Xeon).", "a search for a fragment's poses among spectators with the learned potential PET-MAD (97 atoms): 741 s on 16 vCPUs (AMD EPYC).", "rev-vdW-DF2 search for a saddle and its ends in our DFT code, with the learned potential PET-MAD choosing the steps, 3 runs (97 atoms): 721 to 3,142 s each on 16 vCPUs (AMD EPYC, Intel Xeon).", "r²SCAN+rVV10 single point on a slab in our DFT code, with a search for lower electronic states, 2 runs (92 to 97 atoms): 161 to 171 s each on 16 vCPUs (AMD EPYC).", "optB88-vdW single point on a slab in our DFT code, with a search for lower electronic states, 2 runs (92 to 97 atoms): 62 to 194 s each on 16 vCPUs (AMD EPYC, Intel Xeon).", "RPBE single point on a slab in our DFT code, with a search for lower electronic states, 2 runs (92 to 97 atoms): 38 to 88 s each on 16 vCPUs (AMD EPYC, Intel Xeon).", "rev-vdW-DF2 force constants of an adsorbate by finite differences in our DFT code (97 atoms): 635 s on 16 vCPUs (Intel Xeon)."]}